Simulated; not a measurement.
{"subject": "A step of wet etching: the Ge–Ge bond of GeH₂F–GeH₃, attacked in water by F⁻, with 3 further water molecules", "context": "The cluster is a free molecule that stands for one site of germanium, with no lattice to hold it. The etchant is met in ammonium fluoride and buffered HF. Clusters and etchants are crossed systematically, so this needn't be a workable etch, and one step's rate isn't a film's etch rate.", "cluster_smiles": "[F][GeH2:1][GeH3:2]", "etchant_smiles": "[F-:3]", "numbered_atoms": "1 is the centre, 2 leaves it, and 3 or an atom like it attacks. Protons on N, O, S and halogens are free to move, so the names are of the starting forms.", "total_charge": -1, "method": {"search": "A learned potential (OrbMol-v2), with a correction for the solvent that we fitted to DFT, searched at random for the complexes, intermediates and saddles, with protons passing directly or by way of the other molecules. It kept only paths on which the named etchant breaks the named bond, though a water may bind the centre too, and which leave the cluster's other bonds whole. So an attack by another of the molecules, on another bond or on a capping group may be faster. Most of that search ran on a quicker network that we taught to copy the potential, which then refined the lowest. All structures are closed shells, so no path by way of radicals, or of the solid's own electrons and holes, was searched.", "structures_and_vibrations": "B3LYP-D4 in PySCF, in a C-PCM continuum of water with SMD's radii (but at least 2 Å for metals), then converged the lowest candidates, followed each saddle downhill to both its ends by relaxations in short steps, and gave the vibrations, by differences of its forces. Its basis is def2-SVP on H to F, and def2-TZVP on heavier atoms without the main groups' f functions, with diffuse functions on N, chalcogens and halogens. Every structure, vibration and energy here is from DFT or beyond. ", "energies": "Final energies are single points by PySCF, in the def2-TZVPD basis with density fitting, in SMD's continuum of water at 25 °C, with SMD18's radii for Br and I and at least 2 Å for each metal. Elements past Kr have def2's scalar-relativistic core potentials, and there is no other relativity, no spin–orbit coupling and no counterpoise correction. The second continuum is C-PCM, with 1.2 times the van der Waals radii (1.32 Å for H, and at least 2.4 Å for metals) and no surface tensions. The values in a vacuum are on the same structures. There most ions with two or more negative charges don't bind their last electrons, which only the basis holds in. CCSD(T) is a composite estimate of its basis limit in a vacuum, with ωB97M-V's solvation energy added: Hartree–Fock in quadruple zeta, MP2's correlation extrapolated from triple and quadruple zeta (both by PySCF), and Psi4's DLPNO-CCSD(T) less its local MP2 in triple zeta, with its normal cut-offs, but for a tight one on pairs and looser ones on triples. The bases are jun-cc-pV(n+d)Z for H, B to F and Al to Cl, cc-pwCVnZ for the d block, and aug-cc-pwCVnZ less its highest diffuse shell for the heavier p block, with core potentials from Cu on. The d block's outer cores and the heavier p block's d shells are correlated, and other cores are frozen. On 14 small reactions of ours, the local approximation was 0.014 eV (0.6% of their mean size) from canonical CCSD(T) on average, and at most 0.04 eV (3%), and bound every complex a little too weakly.", "charges_and_bond_orders": "Charges, Wiberg's bond orders (both in intrinsic atomic orbitals) and frontier levels are ωB97M-V's in SMD. Atoms are numbered by their lines in that point's own structure, and angles are in degrees.", "free_energies": "A free energy adds to each method's energy the zero-point and thermal terms of a rigid rotor and harmonic oscillator, with Grimme's free-rotor entropy for soft modes, at 1 mol/L. Each state is the lowest arrangement that was found for it, with no symmetry number or entropy of conformers, so values are for one bond. Changes of conformer and of hydrogen bonds, the moves of protons away from an intermediate's centre or within the reactants' and products' complexes, and a metal's uptake of water are all taken to be fast.", "barriers_and_rates": "The barrier is the largest rise in free energy along the path, from the separate reactants, their complex, or any intermediate that is reached before that rise's top. B3LYP-D4, with estimated thermal terms, judges which minima off the path are so reached. But where such a minimum seemed deep enough to raise the barrier, and its way in lay within about 30 kJ/mol of that top, ωB97M-V at 25 °C settles it for all methods. Every method's barrier is along the path that is lowest by ωB97M-V, which needn't be its own lowest. Rates are Eyring's, with no tunnelling or recrossing. The continuum is that of pure water at 25 °C at every temperature, which is a rough stand-in for a hot or concentrated bath, and its own entropy is counted in the energy. Bringing molecules together costs a gas's entropy here, so a barrier from the separate reactants probably grows too fast with temperature, by roughly 15 kJ/mol in 100 K, and these rates give no reliable activation energy."}, "known_errors": "These calculations missed their check against measurements, in every method. On 31 measured rates of molecules in water, ωB97M-V's barriers are 13 kJ/mol (17%) off on average, which is over a hundredfold in rate. It orders 49 of 53 clearly different pairs of molecules' rates rightly, but its differences are about as far off as the measured ones are large. Against 19 etch rates of Si, Ge and their compounds, each taken as one site's barrier, it's 27 kJ/mol (30%) off, and orders only 16 of 21 clear pairs rightly, so it doesn't predict selectivities. Its 22 activation energies are 30 kJ/mol (51%) too low on average. No molecule tested an oxidation, fluoride's attack on Si, or any bond of Si or Ge but Si–O, and nothing tested HfO₂, ZrO₂, a low-k film or any III–V compound but AlN. For bonds of Ge, ωB97M-V rightly makes SiGe slower than Si in TMAH, but with a barrier 40 kJ/mol (46%) too high. That of Ge in H₂O₂ is 57 (83%) too high, which wrongly makes it slower than Si there, though it really etches far faster. In our own tests, three new searches in place of the one, with an earlier and less thorough way of following them up, moved 102 barriers by 4 kJ/mol (6%) on average, 13 of them by over 10, and by at most 26. Converging and vibrating the structures again in a triple-zeta basis on every atom moved 21 smaller cases' barriers by 1.2 kJ/mol (1.4%) on average, and by at most 4. The forces leave out the grid's response. Adding it, on a finer grid, moved 34 structures' free energies by 0.3 kJ/mol on average (0.4% of a typical barrier), and by at most 3.", "separate_reactants": {"about": "The zero of every level is the cluster alone at 1 mol/L, and the etchant together with its waters at 1 mol/L, each in the continuum.", "cluster": {"centre": "Ge2", "centre's_charge": 0.77, "centre's_neighbours": [{"atoms": "Ge2–Ge3", "group": "GeH₃, which leaves", "length_ang": 2.436, "bond_order": 0.97, "charge": 0.28}, {"atoms": "Ge2–F1", "group": "F", "length_ang": 1.819, "bond_order": 0.58, "charge": -0.62, "hydrogen_bonds_accepted": 0, "angle_from_the_leaving_atom": 106}, {"atoms": "Ge2–H4", "group": "H", "length_ang": 1.54, "bond_order": 0.94, "charge": -0.1, "angle_from_the_leaving_atom": 116}, {"atoms": "Ge2–H5", "group": "H", "length_ang": 1.54, "bond_order": 0.94, "charge": -0.1, "angle_from_the_leaving_atom": 116}], "highest_filled_eV": -9.987, "lowest_empty_eV": 1.102}, "etchant_with_its_waters": {"molecules": "F⁻ + 3 H₂O", "highest_filled_eV": -11.043, "imaginary_modes_counted_as_real_per_cm": ["44i"]}}, "mechanism": "direct: no adduct of the new group was found to lie on the path", "lowest_path_found": [{"point": "the reactants' complex", "molecules": "Ge₂H₅F + F⁻ + 3 H₂O", "free_energy_at_25_C_kJ_per_mol": {"ωB97M-V": 38.4, "PBE0-D3(BJ)": 38.4, "r²SCAN-D4": 35.9, "LC-ωPBE-D3(BJ)": 41.6, "ωB97M-V in C-PCM": 48.1}, "energy_without_thermal_terms_by_ωB97M-V_kJ_per_mol": -27.0, "centre": "Ge2", "centre's_charge": 0.75, "centre's_neighbours": [{"atoms": "Ge2–Ge3", "group": "GeH₃, which leaves", "length_ang": 2.435, "bond_order": 0.97, "charge": 0.28}, {"atoms": "Ge2–F1", "group": "F", "length_ang": 1.838, "bond_order": 0.55, "charge": -0.58, "hydrogen_bonds_accepted": 2, "angle_from_the_leaving_atom": 105}, {"atoms": "Ge2–H8", "group": "H", "length_ang": 1.538, "bond_order": 0.95, "charge": -0.08, "angle_from_the_leaving_atom": 117}, {"atoms": "Ge2–H9", "group": "H", "length_ang": 1.538, "bond_order": 0.95, "charge": -0.08, "angle_from_the_leaving_atom": 117}]}, {"point": "saddle 1", "what": "Between the two ends of its descents, Ge2–F4 forms, Ge2–O6 forms and Ge2–Ge3 breaks.", "unstable_mode_per_cm": "58i", "that_mode_mostly_changes": ["Ge2–Ge3", "Ge2–O6"], "free_energy_at_25_C_kJ_per_mol": {"ωB97M-V": 122.7, "PBE0-D3(BJ)": 130.7, "r²SCAN-D4": 122.9, "LC-ωPBE-D3(BJ)": 145.5, "ωB97M-V in C-PCM": 109.1}, "energy_without_thermal_terms_by_ωB97M-V_kJ_per_mol": 70.2, "centre": "Ge2", "centre's_charge": 1.21, "centre's_neighbours": [{"atoms": "Ge2–Ge3", "group": "GeH₃, which leaves", "length_ang": 3.318, "bond_order": 0.2, "charge": -0.37}, {"atoms": "Ge2–F1", "group": "F", "length_ang": 1.805, "bond_order": 0.57, "charge": -0.61, "hydrogen_bonds_accepted": 0, "angle_from_the_leaving_atom": 76}, {"atoms": "Ge2–F4", "group": "F", "length_ang": 1.818, "bond_order": 0.56, "charge": -0.62, "hydrogen_bonds_accepted": 0, "angle_from_the_leaving_atom": 170}, {"atoms": "Ge2–O6", "group": "OH₂", "length_ang": 2.723, "bond_order": 0.11, "charge": -0.75, "hydrogen_bonds_accepted": 1, "angle_from_the_leaving_atom": 108}, {"atoms": "Ge2–H8", "group": "H", "length_ang": 1.514, "bond_order": 0.91, "charge": -0.08, "angle_from_the_leaving_atom": 78}, {"atoms": "Ge2–H9", "group": "H", "length_ang": 1.513, "bond_order": 0.91, "charge": -0.09, "angle_from_the_leaving_atom": 81}], "other_imaginary_modes_counted_as_real_per_cm": ["9i"]}, {"point": "intermediate 1", "what": "an intermediate with the bond broken and a new group on the centre", "molecules": "GeH₄OF₂ + GeH₃⁻ + 2 H₂O", "free_energy_at_25_C_kJ_per_mol": {"ωB97M-V": 115.0, "PBE0-D3(BJ)": 120.5, "r²SCAN-D4": 109.2, "LC-ωPBE-D3(BJ)": 139.7, "ωB97M-V in C-PCM": 101.7}, "energy_without_thermal_terms_by_ωB97M-V_kJ_per_mol": 47.4, "centre": "Ge2", "centre's_charge": 1.26, "centre's_neighbours": [{"atoms": "Ge2–Ge3", "group": "GeH₃, which leaves", "length_ang": 4.66, "bond_order": 0, "charge": -0.39}, {"atoms": "Ge2–F1", "group": "F", "length_ang": 1.861, "bond_order": 0.5, "charge": -0.66, "hydrogen_bonds_accepted": 0, "angle_from_the_leaving_atom": 137}, {"atoms": "Ge2–F4", "group": "F", "length_ang": 1.807, "bond_order": 0.57, "charge": -0.58, "hydrogen_bonds_accepted": 1, "angle_from_the_leaving_atom": 65}, {"atoms": "Ge2–O5", "group": "OH₂", "length_ang": 2.143, "bond_order": 0.34, "charge": -0.72, "hydrogen_bonds_accepted": 0, "angle_from_the_leaving_atom": 41}, {"atoms": "Ge2–H8", "group": "H", "length_ang": 1.522, "bond_order": 0.91, "charge": -0.11, "angle_from_the_leaving_atom": 125}, {"atoms": "Ge2–H9", "group": "H", "length_ang": 1.521, "bond_order": 0.91, "charge": -0.11, "angle_from_the_leaving_atom": 67}]}, {"point": "saddle 2", "what": "Between the two ends of its descents, H16 moves from O6 to Ge3.", "unstable_mode_per_cm": "288i", "that_mode_mostly_changes": ["Ge3–H16", "O6–H16"], "free_energy_at_25_C_kJ_per_mol": {"ωB97M-V": 126.6, "PBE0-D3(BJ)": 126.9, "r²SCAN-D4": 111.4, "LC-ωPBE-D3(BJ)": 143.6, "ωB97M-V in C-PCM": 112.7}, "energy_without_thermal_terms_by_ωB97M-V_kJ_per_mol": 65.8, "centre": "Ge2", "centre's_charge": 1.23, "centre's_neighbours": [{"atoms": "Ge2–Ge3", "group": "GeH₃, which leaves", "length_ang": 4.234, "bond_order": 0, "charge": -0.24}, {"atoms": "Ge2–F1", "group": "F", "length_ang": 1.894, "bond_order": 0.45, "charge": -0.69, "hydrogen_bonds_accepted": 0, "angle_from_the_leaving_atom": 101}, {"atoms": "Ge2–F4", "group": "F", "length_ang": 1.963, "bond_order": 0.39, "charge": -0.66, "hydrogen_bonds_accepted": 1, "angle_from_the_leaving_atom": 76}, {"atoms": "Ge2–O6", "group": "OH₂", "length_ang": 1.884, "bond_order": 0.59, "charge": -0.71, "hydrogen_bonds_accepted": 0, "angle_from_the_leaving_atom": 42}, {"atoms": "Ge2–H8", "group": "H", "length_ang": 1.524, "bond_order": 0.92, "charge": -0.11, "angle_from_the_leaving_atom": 151}, {"atoms": "Ge2–H9", "group": "H", "length_ang": 1.524, "bond_order": 0.91, "charge": -0.11, "angle_from_the_leaving_atom": 73}], "other_changing_bonds": [{"atoms": "Ge3–H16", "length_ang": 1.988, "bond_order": 0.39}, {"atoms": "O6–H16", "length_ang": 1.126, "bond_order": 0.51}]}, {"point": "the products' complex", "molecules": "GeH₃OF₂⁻ + GeH₄ + 2 H₂O", "free_energy_at_25_C_kJ_per_mol": {"ωB97M-V": 11.5, "PBE0-D3(BJ)": 27.3, "r²SCAN-D4": 11.7, "LC-ωPBE-D3(BJ)": 19.2, "ωB97M-V in C-PCM": 0.8}, "energy_without_thermal_terms_by_ωB97M-V_kJ_per_mol": -49.9, "centre": "Ge2", "centre's_charge": 1.24, "centre's_neighbours": [{"atoms": "Ge2–Ge3", "group": "GeH₄, which leaves", "length_ang": 4.275, "bond_order": 0, "charge": 0.38}, {"atoms": "Ge2–F1", "group": "F", "length_ang": 1.946, "bond_order": 0.4, "charge": -0.66, "hydrogen_bonds_accepted": 1}, {"atoms": "Ge2–F4", "group": "F", "length_ang": 1.924, "bond_order": 0.43, "charge": -0.7, "hydrogen_bonds_accepted": 0}, {"atoms": "Ge2–O6", "group": "OH", "length_ang": 1.832, "bond_order": 0.69, "charge": -0.85, "hydrogen_bonds_accepted": 1}, {"atoms": "Ge2–H8", "group": "H", "length_ang": 1.532, "bond_order": 0.89, "charge": -0.14}, {"atoms": "Ge2–H9", "group": "H", "length_ang": 1.531, "bond_order": 0.89, "charge": -0.14}]}], "barrier": {"at_25_C_kJ_per_mol": {"ωB97M-V": 126.6, "PBE0-D3(BJ)": 130.7, "r²SCAN-D4": 122.9, "LC-ωPBE-D3(BJ)": 145.5, "ωB97M-V in C-PCM": 112.7}, "range_over_the_methods_kJ_per_mol": 32.8, "that_range_as_percent_of_ωB97M-V's_barrier": 26, "by_ωB97M-V_it_runs": "from the separate reactants to saddle 2", "its_parts_by_ωB97M-V_kJ_per_mol": {"energy_in_a_vacuum": -20.4, "the_continuum": 86.3, "zero_point_energy": -0.1, "thermal_enthalpy": -4.9, "minus_T_times_entropy": 65.8}, "the_same_rise_by_the_structures'_B3LYP-D4_kJ_per_mol": 143.3}, "rates": [{"celsius": 25, "barrier_by_ωB97M-V_kJ_per_mol": 126.6, "log10_of_the_rate_per_second_with_1_mol_per_L_of_etchant": {"ωB97M-V": -9.4, "PBE0-D3(BJ)": -10.1, "r²SCAN-D4": -8.7, "LC-ωPBE-D3(BJ)": -12.7, "ωB97M-V in C-PCM": -7.0}, "log10_of_the_dilute_rate_constant_from_the_separate_reactants_by_ωB97M-V_L_per_mol_s": -9.4}, {"celsius": 80, "barrier_by_ωB97M-V_kJ_per_mol": 138.2, "log10_of_the_rate_per_second_with_1_mol_per_L_of_etchant": {"ωB97M-V": -7.6, "PBE0-D3(BJ)": -7.8, "r²SCAN-D4": -6.6, "LC-ωPBE-D3(BJ)": -10.1, "ωB97M-V in C-PCM": -5.5}}], "another_path": {"mechanism": "associative: the centre takes a new group, and the bond breaks afterwards", "points": ["the reactants' complex", {"point": "held point 1", "what": "No lower saddle was found for this part, in which Ge2–O7 forms. In its place this is the structure relaxed with Ge2–O7 held apart, from which DFT falls to the bonded side when it's let go.", "force_left_on_that_bond_eV_per_ang": 0.07, "free_energy_at_25_C_kJ_per_mol": {"ωB97M-V": 38.0, "PBE0-D3(BJ)": 37.9, "r²SCAN-D4": 36.8, "LC-ωPBE-D3(BJ)": 38.3, "ωB97M-V in C-PCM": 46.1}, "energy_without_thermal_terms_by_ωB97M-V_kJ_per_mol": -23.7, "note": "By ωB97M-V, with the thermal terms, it lies under a neighbouring minimum, and so is no barrier from that side.", "centre": "Ge2", "centre's_charge": 0.75, "centre's_neighbours": [{"atoms": "Ge2–Ge3", "group": "GeH₃, which leaves", "length_ang": 2.436, "bond_order": 0.97, "charge": 0.27}, {"atoms": "Ge2–F1", "group": "F", "length_ang": 1.823, "bond_order": 0.57, "charge": -0.62, "hydrogen_bonds_accepted": 0, "angle_from_the_leaving_atom": 105}, {"atoms": "Ge2–O7", "group": "OH₂", "length_ang": 3.458, "bond_order": 0, "charge": -0.86, "hydrogen_bonds_accepted": 0, "angle_from_the_leaving_atom": 79}, {"atoms": "Ge2–H8", "group": "H", "length_ang": 1.538, "bond_order": 0.94, "charge": -0.09, "angle_from_the_leaving_atom": 118}, {"atoms": "Ge2–H9", "group": "H", "length_ang": 1.539, "bond_order": 0.94, "charge": -0.09, "angle_from_the_leaving_atom": 116}], "other_imaginary_modes_counted_as_real_per_cm": ["16i"]}, {"point": "intermediate 2", "what": "an adduct", "molecules": "Ge₂H₇OF + F⁻ + 2 H₂O", "free_energy_at_25_C_kJ_per_mol": {"ωB97M-V": 30.7, "PBE0-D3(BJ)": 32.1, "r²SCAN-D4": 28.7, "LC-ωPBE-D3(BJ)": 33.1, "ωB97M-V in C-PCM": 26.0}, "energy_without_thermal_terms_by_ωB97M-V_kJ_per_mol": -31.6, "centre": "Ge2", "centre's_charge": 0.73, "centre's_neighbours": [{"atoms": "Ge2–Ge3", "group": "GeH₃, which leaves", "length_ang": 2.433, "bond_order": 0.97, "charge": 0.26}, {"atoms": "Ge2–F1", "group": "F", "length_ang": 1.876, "bond_order": 0.49, "charge": -0.66, "hydrogen_bonds_accepted": 0, "angle_from_the_leaving_atom": 99}, {"atoms": "Ge2–O5", "group": "OH₂", "length_ang": 2.454, "bond_order": 0.19, "charge": -0.78, "hydrogen_bonds_accepted": 0, "angle_from_the_leaving_atom": 86}, {"atoms": "Ge2–H8", "group": "H", "length_ang": 1.535, "bond_order": 0.93, "charge": -0.1, "angle_from_the_leaving_atom": 120}, {"atoms": "Ge2–H9", "group": "H", "length_ang": 1.535, "bond_order": 0.94, "charge": -0.1, "angle_from_the_leaving_atom": 119}]}, {"point": "saddle 3", "what": "Between the two ends of its descents, Ge2–F4 forms and Ge2–Ge3 breaks.", "unstable_mode_per_cm": "60i", "that_mode_mostly_changes": ["Ge2–O5", "Ge2–Ge3"], "free_energy_at_25_C_kJ_per_mol": {"ωB97M-V": 127.0, "PBE0-D3(BJ)": 134.8, "r²SCAN-D4": 124.8, "LC-ωPBE-D3(BJ)": 152.3, "ωB97M-V in C-PCM": 112.6}, "energy_without_thermal_terms_by_ωB97M-V_kJ_per_mol": 66.2, "centre": "Ge2", "centre's_charge": 1.2, "centre's_neighbours": [{"atoms": "Ge2–Ge3", "group": "GeH₃, which leaves", "length_ang": 3.343, "bond_order": 0.18, "charge": -0.37}, {"atoms": "Ge2–F1", "group": "F", "length_ang": 1.811, "bond_order": 0.57, "charge": -0.61, "hydrogen_bonds_accepted": 0, "angle_from_the_leaving_atom": 80}, {"atoms": "Ge2–F4", "group": "F", "length_ang": 1.832, "bond_order": 0.54, "charge": -0.59, "hydrogen_bonds_accepted": 1, "angle_from_the_leaving_atom": 175}, {"atoms": "Ge2–O5", "group": "OH₂", "length_ang": 2.622, "bond_order": 0.14, "charge": -0.79, "hydrogen_bonds_accepted": 0, "angle_from_the_leaving_atom": 102}, {"atoms": "Ge2–H8", "group": "H", "length_ang": 1.512, "bond_order": 0.91, "charge": -0.08, "angle_from_the_leaving_atom": 76}, {"atoms": "Ge2–H9", "group": "H", "length_ang": 1.512, "bond_order": 0.91, "charge": -0.08, "angle_from_the_leaving_atom": 80}]}, "intermediate 1", "saddle 2", "the products' complex"], "barrier_at_25_C_kJ_per_mol": {"ωB97M-V": 127.0, "PBE0-D3(BJ)": 134.8, "r²SCAN-D4": 124.8, "LC-ωPBE-D3(BJ)": 152.3, "ωB97M-V in C-PCM": 112.7}}, "other_minima": [{"point": "intermediate 3", "what": "an adduct", "molecules": "Ge₂H₅F₂⁻ + 3 H₂O", "free_energy_at_25_C_kJ_per_mol": {"ωB97M-V": 19.2, "PBE0-D3(BJ)": 24.8, "r²SCAN-D4": 16.8, "LC-ωPBE-D3(BJ)": 25.3, "ωB97M-V in C-PCM": 9.0}, "energy_without_thermal_terms_by_ωB97M-V_kJ_per_mol": -51.5, "centre": "Ge2", "centre's_charge": 0.75, "centre's_neighbours": [{"atoms": "Ge2–Ge3", "group": "GeH₃, which leaves", "length_ang": 2.433, "bond_order": 0.97, "charge": 0.24}, {"atoms": "Ge2–F1", "group": "F", "length_ang": 2.019, "bond_order": 0.35, "charge": -0.68, "hydrogen_bonds_accepted": 1, "angle_from_the_leaving_atom": 89}, {"atoms": "Ge2–F4", "group": "F", "length_ang": 2.007, "bond_order": 0.36, "charge": -0.68, "hydrogen_bonds_accepted": 1, "angle_from_the_leaving_atom": 92}, {"atoms": "Ge2–H8", "group": "H", "length_ang": 1.535, "bond_order": 0.93, "charge": -0.11, "angle_from_the_leaving_atom": 123}, {"atoms": "Ge2–H9", "group": "H", "length_ang": 1.537, "bond_order": 0.94, "charge": -0.11, "angle_from_the_leaving_atom": 120}]}], "net_reaction": {"about": "That bond's reaction with the neutral reagent, between separate molecules in the continuum with no explicit water, each at 1 mol/L but for water, which is pure. Against eight measured equilibria, ωB97M-V's net reactions are 28 kJ/mol (109%) too favourable for the four in which HF replaces a borate's OH, and 6 (47%) off on average for the rest. Against the NBS tables (Wagman et al., J. Phys. Chem. Ref. Data 11, Suppl. 2, 1982), ωB97M-V in SMD hydrates a lone HF 14 kJ/mol (43%) too weakly, and a water 4 kJ/mol (16%) too strongly, which by itself makes the side with HF too high.", "smiles": "F + [F][GeH2][GeH3] >> [F][GeH2][F] + [GeH4]", "free_energy_at_25_C_kJ_per_mol": {"ωB97M-V": -40.3, "PBE0-D3(BJ)": -27.5, "r²SCAN-D4": -40.9, "LC-ωPBE-D3(BJ)": -36.9, "CCSD(T)": -32.7, "ωB97M-V in C-PCM": -37.0}, "energy_without_thermal_terms_by_ωB97M-V_kJ_per_mol": -33.7}, "other_saddles_or_held_points": {"about": "These are the structures' own B3LYP-D4 energies, with no thermal terms, above the reactants' complex. None is on the paths above.", "list": [{"between": ["the reactants' complex", "intermediate 3"], "is_a_saddle": false, "energy_kJ_per_mol": 4.5, "changing_bonds_ang": ["Ge–F 3.37"]}, {"between": ["intermediate 3", "intermediate 1"], "is_a_saddle": true, "energy_kJ_per_mol": 113.0, "changing_bonds_ang": ["Ge–Ge 3.16", "Ge–O 2.46"]}, {"between": ["intermediate 1", "an intermediate with the bond broken and a new group on the centre"], "is_a_saddle": false, "energy_kJ_per_mol": 116.8, "changing_bonds_ang": ["Ge–Ge 4.00"]}]}, "starts_in_the_search": 8193, "series": ["Ge–GeH₃, with H or F on the centre, in which what changes is the number of F groups on the centre", "GeH₂F–GeH₃ with each etchant"], "structures_ang": {"the separate cluster": ["F -2.134 0.991 0.185", "Ge -0.422 1.012 -0.432", "Ge 0.600 -1.042 0.387", "H 0.129 2.326 0.151", "H -0.617 1.112 -1.956", "H 2.052 -1.108 -0.118", "H -0.192 -2.250 -0.141", "H 0.583 -1.040 1.926"], "the reactants' complex": ["F 0.180 1.649 1.508", "Ge -0.979 2.403 0.297", "Ge -1.133 0.796 -1.527", "F 1.447 -2.174 0.693", "O -0.444 -1.107 2.154", "O 2.436 0.229 0.393", "O 0.349 -2.964 -1.507", "H -0.280 3.738 -0.010", "H -2.239 2.601 1.155", "H -2.097 1.367 -2.581", "H -1.680 -0.533 -0.981", "H 0.259 0.589 -2.143", "H -0.296 -0.156 2.014", "H 0.265 -1.542 1.608", "H 2.085 -0.697 0.492", "H 1.730 0.788 0.757", "H -0.372 -2.338 -1.666", "H 0.770 -2.649 -0.655"], "saddle 1": ["F -0.642 -1.805 2.276", "Ge 0.253 -0.861 1.025", "Ge -2.634 -1.601 -0.435", "F 1.733 -0.659 2.061", "O -0.604 0.594 -2.299", "O 1.714 0.620 -0.733", "O 2.357 2.769 0.844", "H 0.689 -1.856 -0.029", "H -0.367 0.519 1.015", "H -3.670 -1.527 -1.652", "H -3.734 -1.387 0.703", "H -2.634 -3.197 -0.344", "H 0.246 0.655 -1.811", "H -1.144 -0.006 -1.740", "H 2.050 2.555 1.740", "H 1.980 1.414 -0.208", "H 2.539 0.201 -1.018", "H 1.867 3.573 0.606"], "intermediate 1": ["F 1.593 -3.464 1.683", "Ge 0.731 -2.407 0.417", "Ge 1.249 1.846 -1.416", "F 0.661 -1.050 1.608", "O -0.271 -1.087 -0.941", "O -2.551 -0.078 0.096", "O -0.765 1.339 1.640", "H -0.547 -3.231 0.373", "H 1.914 -2.308 -0.534", "H 0.697 2.804 -0.244", "H 2.778 2.253 -1.176", "H 1.001 2.931 -2.565", "H 0.246 -0.249 -1.159", "H -1.159 -0.762 -0.619", "H -2.037 0.543 0.670", "H -3.036 0.489 -0.523", "H -0.291 1.899 0.995", "H -0.212 0.533 1.693"], "saddle 2": ["F 1.222 1.118 -3.229", "Ge 0.290 -0.217 -2.262", "Ge 1.910 0.303 1.615", "F -0.670 -1.528 -1.161", "O -2.152 1.154 0.434", "O 0.136 1.009 -0.841", "O -1.455 -1.325 1.360", "H -0.891 -0.192 -3.225", "H 1.533 -1.096 -2.176", "H 1.130 -0.607 2.662", "H 3.213 -0.591 1.506", "H 2.463 1.369 2.646", "H -2.942 1.075 -0.122", "H -2.052 0.273 0.875", "H -0.654 -1.135 1.879", "H 0.826 0.788 0.021", "H -0.787 1.077 -0.424", "H -1.119 -1.476 0.442"], "the products' complex": ["F 0.899 1.101 2.157", "Ge 1.814 1.196 0.442", "Ge -0.161 -2.004 -1.592", "F 2.597 1.334 -1.310", "O -2.336 0.618 0.209", "O 0.178 1.533 -0.310", "O -1.297 -0.383 2.636", "H 2.606 2.411 0.937", "H 2.236 -0.269 0.573", "H -0.110 -1.977 -0.057", "H -1.456 -1.327 -2.078", "H -0.145 -3.464 -2.082", "H -1.422 0.941 0.000", "H 1.054 -1.259 -2.167", "H -0.459 0.121 2.525", "H 0.300 1.642 -1.267", "H -2.501 -0.078 -0.444", "H -1.798 -0.137 1.829"], "held point 1": ["F -1.914 3.244 0.453", "Ge -0.429 2.185 0.472", "Ge -1.191 0.069 1.406", "F 1.183 -1.161 -1.441", "O 0.489 -3.208 -0.009", "O -0.846 -0.215 -2.739", "O 2.467 0.308 0.262", "H -0.003 2.200 -1.006", "H 0.542 2.996 1.350", "H -1.974 -0.725 0.348", "H 0.020 -0.751 1.883", "H -2.106 0.376 2.606", "H 0.749 -2.417 -0.560", "H 0.111 -2.824 0.796", "H -1.058 0.630 -2.317", "H -0.062 -0.561 -2.224", "H 2.056 0.107 1.115", "H 1.964 -0.253 -0.394"], "intermediate 2": ["F 3.143 -1.911 0.854", "Ge 1.305 -1.536 0.901", "Ge 0.982 -0.887 -1.422", "F -1.498 1.381 0.657", "O -1.087 -1.068 1.184", "O -2.185 1.548 -1.842", "O 0.831 2.457 1.108", "H 1.365 -0.465 1.999", "H 0.836 -2.924 1.358", "H -0.362 -1.431 -1.942", "H 2.124 -1.470 -2.279", "H 0.992 0.645 -1.559", "H -1.609 -1.583 0.550", "H -1.278 -0.102 0.964", "H -2.981 2.097 -1.867", "H -1.936 1.501 -0.877", "H -0.058 2.043 0.933", "H 1.415 1.704 1.279"], "saddle 3": ["F 0.714 -2.161 -1.812", "Ge -0.179 -0.824 -0.977", "Ge 1.742 -1.877 1.548", "F -1.201 -0.402 -2.439", "O -1.528 1.121 0.149", "O -1.507 2.375 -2.392", "O 0.610 1.395 1.891", "H -1.135 -1.555 -0.062", "H 0.828 0.303 -0.934", "H 1.097 -3.332 1.665", "H 3.101 -2.365 0.866", "H 2.325 -1.855 3.037", "H -1.511 1.785 -0.570", "H -0.829 1.383 0.791", "H -1.471 1.428 -2.634", "H -2.369 2.682 -2.713", "H 0.398 1.436 2.837", "H 0.914 0.464 1.748"], "intermediate 3": ["F 0.174 -1.721 1.904", "Ge -1.241 -0.670 0.921", "Ge 0.056 1.355 1.289", "F -2.624 0.318 -0.147", "O -1.101 1.138 -2.166", "O 1.213 -0.513 -2.245", "O 2.151 -1.749 0.139", "H -1.025 -1.593 -0.286", "H -2.301 -1.095 1.950", "H 0.442 1.459 2.781", "H 1.360 1.338 0.467", "H -0.738 2.622 0.907", "H -0.814 2.033 -1.932", "H -1.727 0.880 -1.445", "H 1.452 -0.890 -1.371", "H 0.410 0.032 -2.102", "H 2.855 -1.187 0.494", "H 1.456 -1.758 0.844"]}, "run_times": ["search by a learned potential (OrbMol-v2) plus a model of solvation, 2 runs (10 to 18 atoms): 170 to 926 s each on 16 vCPUs (AMD EPYC, Intel Xeon).", "convergence of saddles, with the descents to their ends, by B3LYP-D4 in C-PCM water, in PySCF, 6 runs (18 atoms): 229 to 1,178 s each on 8 vCPUs (AMD EPYC, Intel Xeon).", "relaxation of the lowest candidates by B3LYP-D4 in C-PCM water, in PySCF, 6 runs (18 atoms): 30 to 340 s each on 8 vCPUs (AMD EPYC, Intel Xeon).", "vibrations by B3LYP-D4 in C-PCM water, in PySCF, 9 runs (18 atoms): 230 to 400 s each on 16 vCPUs (AMD EPYC, Intel Xeon).", "def2-TZVPD single points in PySCF, in four functionals in SMD water, and in ωB97M-V also in C-PCM and a vacuum, 17 runs (2 to 18 atoms): 11 to 492 s each on 4 vCPUs (AMD EPYC, Intel Xeon).", "search by a learned potential (OrbMol-v2) plus a model of solvation, 4 runs (2 to 8 atoms): 11 to 151 s each on 4 vCPUs (AMD EPYC).", "relaxation of the lowest candidates by B3LYP-D4 in C-PCM water, in PySCF, 5 runs (2 to 10 atoms): 12 to 149 s each on 4 vCPUs (AMD EPYC, Intel Xeon).", "vibrations by B3LYP-D4 in C-PCM water, in PySCF, 5 runs (2 to 10 atoms): 7 to 75 s each on 4 vCPUs (AMD EPYC, Intel Xeon)."]}